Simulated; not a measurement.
{"material": "MgRh on GaSb(001)", "family": "metallic compounds on III–V and II–VI semiconductors", "design": {"semiconductor": "GaSb", "face": "(001)", "contact": "MgRh"}, "name": "MgRh on GaSb(001)", "semiconductor": "GaSb", "semiconductor_face": "(001)", "contact": "MgRh", "contact_structure": "relaxed from COD 1539836", "contact_space_group": "Pm-3m", "spin": "none, so any magnetic order is left out", "terminating_element": null, "segregated_element": null, "method": "Periodic cells of alternating semiconductor and contact, each with two interfaces and its own orientation of the contact, which takes the strain. The learned potential PET-MAD chose each cell's endings and arrangement. Our DFT code then relaxed all but the semiconductor's middle in r²SCAN (PAW, 480 eV). A barrier joins r²SCAN's Fermi level to the bulk's HSE06 band edges through the electrostatic potential in that middle, with spin–orbit coupling in the valence edge. It and the interface energy are means of the cell's two interfaces. The interface energy is against the bulk semiconductor and the strained contact, whose strain energy is the learned potential's, at the chemical potentials given, which are in the middle of any range that is left free, and against the pure element for any added atoms. That with no reservoir has each cell at the potentials that favour it least, of those that the two crystals allow. A relaxation has settled once its forces are under 0.12 eV/Å and the next step promises under 0.03 eV, or once they are under 0.35 eV/Å and two steps have gained under 0.03 eV.", "check_against_measurements": {"summary": "This method failed its comparison with measurements on such contacts. Against 47 published barriers of cleanly laid contacts on III–V crystals, nearly all pure metals and two on an antimony-covered face, it was 0.30 eV off (root mean square), and 0.19 eV too low on average. The difference between two contacts on one crystal was 0.22 eV off, which is worse than the 0.17 eV of predicting none, though the difference between two semiconductors under one metal did beat that. These compounds, the ordered alloys and interface energies are unchecked. So these values are this method's, and aren't known to be a real contact's.", "properties": {}}, "notes": ["every interface is clean and at 0 K; the search lets the outer 3 to 4 Å of each crystal mix, which for a reactive metal can take up most or all of the contact, as that may be only 11 Å thick", "the search is short and can miss the lowest arrangement, and the barriers have no image lowering or band bending", "the k-mesh is shifted to leave out the zone's centre, so states at a band's very edge aren't sampled; a negative barrier means that the Fermi level lies in the band, and its size is rough", "VASP supplied the band edges' small steps from the k-mesh to the true extrema, and the spin–orbit shift"], "caution": "Some of these results are doubtful; see the notes after them.", "electron_barrier_eV": 0.37, "hole_barrier_eV": 0.16, "hse06_band_gap_eV": 0.54, "interface_energy_J_per_m2": -0.01, "interface_energy_with_no_reservoir_J_per_m2": -0.01, "values_are": "means over the cells", "cells_without_a_result": 0, "barrier_standard_error_eV": 0.14, "barrier_standard_error_is": "from the 0.14 eV by which such a contact's cells usually scatter", "chemical_potentials_against_the_elements_eV": {"Ga": -0.23, "Sb": -0.23, "Mg": -0.47, "Rh": -0.47}, "cells": [{"contact_face": "(100)", "contact_strains_percent": [-0.8, -0.8], "area_angstrom2": 37.6, "formula": "Ga15Mg16Rh16Sb15", "electron_barrier_eV": 0.37, "hole_barrier_eV": 0.16, "interface_energy_J_per_m2": -0.01, "k_mesh": [4, 4, 1], "largest_force_eV_per_angstrom": 0.068, "relaxation_settled": true, "thickest_mixed_layer_angstrom": 0.6, "contact_atoms": 32, "contact_atoms_over_3.6_angstrom_from_the_semiconductors": 16, "structure_from_the_learned_potential": {"lattice_angstrom": [[4.336, 4.336, 0.0], [-4.336, 4.336, 0.0], [-0.248, -1.827, 35.831]], "species": ["Mg", "Mg", "Mg", "Mg", "Rh", "Rh", "Rh", "Rh", "Ga", "Mg", "Mg", "Sb", "Sb", "Sb", "Ga", "Ga", "Sb", "Sb", "Ga", "Ga", "Sb", "Sb", "Ga", "Ga", "Sb", "Sb", "Ga", "Ga", "Sb", "Sb", "Ga", "Ga", "Sb", "Sb", "Ga", "Ga", "Sb", "Sb", "Mg", "Mg", "Ga", "Ga", "Rh", "Rh", "Rh", "Rh", "Mg", "Mg", "Mg", "Mg", "Rh", "Rh", "Rh", "Rh", "Mg", "Mg", "Mg", "Mg", "Rh", "Rh", "Rh", "Rh"], "cartesian_positions_angstrom": [[4.225, 4.37, -15.469], [2.06, 2.202, -15.443], [-0.114, 4.371, -15.427], [2.061, 6.54, -15.399], [2.026, 4.365, -13.805], [-2.263, 4.374, -13.799], [-0.052, 2.221, -13.73], [-0.158, 6.517, -13.727], [4.214, 4.371, -12.694], [2.066, 6.538, -12.2], [-0.11, 4.371, -12.191], [2.066, 2.201, -12.142], [2.155, 4.53, -10.033], [-2.181, 4.158, -10.009], [-0.011, 4.338, -8.452], [4.321, 4.341, -8.448], [0.01, 2.174, -6.907], [-0.01, 6.505, -6.909], [-2.168, 2.168, -5.366], [2.168, 2.168, -5.366], [-2.168, 4.336, -3.833], [2.168, 4.336, -3.833], [0.0, 0.0, -2.3], [0.0, 4.336, -2.3], [0.0, 2.168, -0.766], [0.0, 6.504, -0.766], [-2.168, 2.168, 0.766], [2.168, 2.168, 0.766], [-2.168, 4.336, 2.3], [2.168, 4.336, 2.3], [0.0, 0.0, 3.833], [0.0, 4.336, 3.833], [0.0, 2.168, 5.366], [0.0, 6.504, 5.366], [-2.165, 2.177, 6.946], [2.163, 2.152, 6.925], [2.85, 4.304, 8.399], [-2.858, 4.353, 8.477], [-0.372, 6.925, 11.043], [1.827, 4.706, 11.068], [-2.533, 4.693, 11.307], [-0.36, 2.541, 11.466], [-0.366, 4.73, 12.533], [-2.536, 2.541, 12.574], [1.813, 2.513, 12.58], [-0.333, 0.379, 12.617], [1.805, 4.704, 14.215], [-0.359, 6.874, 14.224], [-2.516, 4.705, 14.254], [-0.359, 2.551, 14.275], [-2.536, 2.535, 15.775], [-0.363, 0.364, 15.776], [-0.352, 4.72, 15.778], [1.82, 2.545, 15.775], [1.812, 4.71, 17.319], [-0.359, 6.88, 17.326], [-0.358, 2.541, 17.312], [-2.527, 4.71, 17.321], [-2.518, 2.535, 18.861], [-0.364, 0.384, 18.872], [-0.35, 4.701, 18.868], [1.8, 2.549, 18.862]]}, "structure_relaxed_in_r2scan": {"lattice_angstrom": [[4.336, 4.336, 0.0], [-4.336, 4.336, 0.0], [-0.218, -1.883, 36.034]], "species": ["Mg", "Mg", "Mg", "Mg", "Rh", "Rh", "Rh", "Rh", "Ga", "Mg", "Mg", "Sb", "Sb", "Sb", "Ga", "Ga", "Sb", "Sb", "Ga", "Ga", "Sb", "Sb", "Ga", "Ga", "Sb", "Sb", "Ga", "Ga", "Sb", "Sb", "Ga", "Ga", "Sb", "Sb", "Ga", "Ga", "Sb", "Sb", "Mg", "Mg", "Ga", "Ga", "Rh", "Rh", "Rh", "Rh", "Mg", "Mg", "Mg", "Mg", "Rh", "Rh", "Rh", "Rh", "Mg", "Mg", "Mg", "Mg", "Rh", "Rh", "Rh", "Rh"], "cartesian_positions_angstrom": [[4.191, 4.413, -15.699], [2.03, 2.253, -15.646], [-0.145, 4.42, -15.639], [2.022, 6.587, -15.629], [1.976, 4.409, -14.002], [-2.278, 4.42, -13.998], [-0.132, 2.289, -13.983], [-0.153, 6.543, -13.954], [4.182, 4.422, -12.99], [2.035, 6.578, -12.471], [-0.153, 4.406, -12.358], [2.019, 2.24, -12.481], [2.152, 5.048, -9.839], [-2.093, 3.649, -9.836], [0.033, 4.333, -8.339], [4.362, 4.335, -8.443], [0.066, 2.144, -6.863], [-0.056, 6.524, -6.867], [-2.168, 2.168, -5.366], [2.168, 2.168, -5.366], [-2.168, 4.336, -3.833], [2.168, 4.336, -3.833], [0.0, 0.0, -2.3], [0.0, 4.336, -2.3], [0.0, 2.168, -0.766], [0.0, 6.504, -0.766], [-2.168, 2.168, 0.766], [2.168, 2.168, 0.766], [-2.168, 4.336, 2.3], [2.168, 4.336, 2.3], [0.0, 0.0, 3.833], [0.0, 4.336, 3.833], [0.0, 2.168, 5.366], [0.0, 6.504, 5.366], [-2.165, 2.188, 6.937], [2.166, 2.156, 6.907], [2.866, 4.305, 8.381], [-2.867, 4.358, 8.471], [-0.384, 6.925, 11.033], [1.825, 4.699, 11.072], [-2.542, 4.682, 11.301], [-0.372, 2.542, 11.515], [-0.377, 4.748, 12.492], [-2.563, 2.541, 12.541], [1.817, 2.506, 12.54], [-0.344, 0.365, 12.59], [1.791, 4.697, 14.161], [-0.367, 6.87, 14.179], [-2.52, 4.697, 14.211], [-0.366, 2.557, 14.241], [-2.543, 2.52, 15.755], [-0.376, 0.362, 15.746], [-0.356, 4.725, 15.76], [1.818, 2.543, 15.754], [1.806, 4.706, 17.296], [-0.36, 6.875, 17.305], [-0.361, 2.534, 17.275], [-2.535, 4.705, 17.286], [-2.514, 2.537, 18.834], [-0.365, 0.379, 18.835], [-0.358, 4.684, 18.83], [1.792, 2.545, 18.829]]}}], "notes_on_the_results": {"notes": ["a negative interface energy may mean that the two crystals gain by reacting, or may come from where a free chemical potential was put in its range. The barrier is that of the arrangements found, and another search could give a different one", "the calculated gap is 0.2 to 0.4 eV narrower than the measured one"]}, "run_times": ["structure search with the learned potential PET-MAD (62 atoms): 425 s on 16 vCPUs (AMD EPYC).", "r²SCAN relaxation in our DFT code (62 atoms): 82 s on 16 vCPUs (AMD EPYC).", "r²SCAN single point in our DFT code (62 atoms): 150 s on 16 vCPUs (AMD EPYC)."]}